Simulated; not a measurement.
{"material": "amorphous SiO₂/largely crystalline HfO₂ with an oxide layer of 50% Be and 50% Y", "family": "dipole layers between amorphous silica and largely crystalline hafnia", "design": {"dopant": "Be", "codopant": "Y", "share": 50}, "added_cations_1e14_per_cm2": {"Be": 3.63, "Y": 3.63}, "method": "Learned potentials made this structure. NEP89 quenched the two films, and PET-MAD relaxed them, and then, with every mass set to 25 u, melted the middle of the stack at 5000 K, held it at 3200 K for 4.5 ps, cooled it to 1400 K in 9 ps and then to 100 K, and relaxed it. r²SCAN at 500 eV (PAW, Γ point, dipole correction) then relaxed it for up to 12 steps, towards 0.12 eV/Å. Atoms tagged 0 stayed where the potentials put them, and those tagged 2 moved as one body. The undoped stacks' and crystalline oxides' values were calculated beforehand in the DFT code, with the same PAW files. A threshold shift is the vacuum step of a blank, which is the same stack with a layer of HfO₂, less this stack's.", "check_against_measurements": "This method missed its check: for six elements, differences between mean shifts were 0.32 V off, where 0.25 was allowed and predicting no change gives 0.44. That supports a large change's direction, and not its size. The other quantities are unchecked. No measured shift was compared for Be. Measured with Y alone, in other stacks: −0.14 V for 0.1 nm of its oxide, and −0.22 V for 0.7 nm (Zheng et al., IEEE Transactions on Electron Devices, 2022).", "limits": "There is no silicon channel, gate metal or fixed charge, and the layer was put at the interface by hand. The potentials have no explicit long-range electrostatics. PET-MAD's energies favour large dipoles more than r²SCAN's do, so it probably exaggerates differences between layers. The slab's free faces can set its gap. The melt's height is fixed by an assumed volume for each oxide, which the added thickness mostly repeats.", "note": "This is one small glass. Its step scatters from glass to glass by 0.6 to 1.2 V, depending on the layer, so only the mean of many is a prediction. A state's shares are as the DFT code divides it among the atoms, and another division would give other shares.", "zero_of_the_shifts": "The blank only adds HfO₂ to HfO₂, which should shift nothing, yet its vacuum step lies 0.26 ± 0.05 V from that of the stack with no layer, for an unknown cause. So the zero of these shifts is unsure by about that much, and those from the blank were mostly more negative than the measured ones. This layer's mean shift is negative from the blank and positive from the stack with no layer, so the calculation doesn't show which way it moves a threshold.", "threshold_shift_of_all_cells_V": {"mean": -0.148, "standard_error": 0.07, "cells": 128, "mean_from_the_stack_with_no_layer": 0.117}, "r2SCAN": {"vacuum_step_hafnia_less_silica_eV": -1.816, "slab_gap_eV": 4.263, "highest_filled_state_shares": {"O": 0.96, "Si": 0.01, "Hf": 0.01, "Y": 0.02, "Be": 0.0}, "lowest_empty_state_shares": {"O": 0.4, "Si": 0.0, "Hf": 0.6, "Y": 0.0, "Be": 0.0}, "threshold_shift_V": 1.082, "largest_force_left_eV_per_angstrom": 0.567, "dopants": {"Be": {"effective_coordination_number": 2.84, "oxygen_bond_angstrom": 1.528, "share_of_its_oxygens_on_Si": 0.73, "share_of_its_oxygens_on_Hf": 0.27}, "Y": {"effective_coordination_number": 5.04, "oxygen_bond_angstrom": 2.238, "share_of_its_oxygens_on_Si": 0.52, "share_of_its_oxygens_on_Hf": 0.67}}, "Si_O_Si_bridges": 37, "oxygens_on_one_Si": 22, "O_O_bonds": 0}, "structure_from_the_learned_potentials": {"cell_angstrom": [10.5, 10.5, 29.0], "elements": "O O Si O O O O O O O Si O O O Si Si O O Si Si O O Si Si O O Si O Si Si O Si Si Si Si Si O Si Si O Si O Si O O O O O Si O O O O O O Si O O O O O O O Si O O Si O O O O O O Hf Hf Hf O O O Hf O O O O O Hf O O O Hf Hf Hf O O O Hf O O O O O Hf O O O O O O O Hf O O O O Hf O Hf O O Hf Hf O O O Hf O O O O O Hf O Hf Hf Hf Hf O Hf O O O Hf O Hf O O O O O Y Y Y O Be Y O Be O Be O Be O", "tags": "101000101101001011110110100000111000111111111010111100001000001000010111221122212111221111121222212112122121221211111212211122222221111211122221111111111111111111", "positions_angstrom": [[8.518, 8.822, 10.368], [10.096, 2.97, 6.37], [8.624, 1.486, 12.295], [10.276, 7.886, 8.494], [8.275, 9.634, 7.85], [0.673, 5.413, 7.612], [6.167, 6.588, 10.634], [6.567, 9.819, 5.705], [1.139, 6.365, 10.036], [0.177, 4.015, 11.172], [7.968, 6.648, 6.719], [8.56, 0.159, 16.259], [10.433, 0.871, 7.915], [6.603, 4.826, 8.711], [9.181, 9.144, 16.263], [10.237, 1.318, 6.36], [6.312, 1.252, 15.641], [8.21, 3.913, 15.845], [9.059, 3.262, 14.645], [4.692, 3.638, 12.361], [8.426, 7.992, 5.863], [3.496, 3.232, 11.317], [4.979, 2.08, 15.135], [3.906, 7.888, 8.269], [5.91, 9.004, 11.653], [9.047, 0.356, 5.736], [1.273, 0.52, 8.746], [5.052, 3.951, 6.89], [8.095, 9.594, 6.237], [8.754, 8.41, 8.802], [5.94, 4.02, 11.345], [5.1, 7.768, 10.98], [3.396, 2.01, 10.186], [2.573, 0.771, 6.206], [4.541, 2.48, 7.341], [5.128, 10.182, 6.37], [7.8, 0.152, 12.096], [0.537, 1.772, 16.478], [7.196, 0.75, 16.918], [6.742, 10.142, 17.996], [6.668, 5.091, 10.332], [3.805, 0.972, 15.337], [0.665, 3.975, 12.817], [4.402, 4.819, 13.383], [5.578, 6.861, 14.954], [2.347, 10.496, 7.642], [5.003, 2.289, 13.434], [4.578, 6.407, 8.12], [9.256, 3.73, 10.335], [8.268, 4.96, 10.662], [3.986, 7.189, 11.953], [8.634, 2.373, 10.923], [7.896, 7.128, 8.288], [5.435, 1.147, 7.052], [3.135, 2.264, 6.544], [9.962, 4.317, 7.333], [8.179, 2.408, 13.572], [4.354, 2.448, 8.947], [2.32, 7.533, 8.031], [6.473, 6.124, 6.362], [8.878, 5.3, 6.609], [1.109, 0.936, 5.525], [4.287, 8.391, 9.732], [0.96, 6.769, 8.506], [9.624, 3.639, 8.779], [4.681, 8.892, 7.256], [5.628, 5.337, 7.513], [1.902, 1.857, 9.512], [3.78, 10.468, 5.446], [10.132, 8.896, 15.034], [3.847, 0.694, 10.954], [0.95, 9.975, 9.905], [5.784, 5.65, 21.543], [7.039, 2.148, 23.124], [8.564, 3.787, 18.2], [5.73, 2.218, 19.392], [8.508, 5.652, 21.73], [5.785, 2.149, 21.542], [5.747, 0.4, 23.499], [3.259, 7.423, 17.981], [5.746, 7.405, 23.499], [1.818, 0.331, 18.939], [10.261, 2.331, 15.203], [9.86, 5.501, 18.0], [0.492, 3.901, 23.491], [9.624, 7.401, 22.017], [2.384, 8.727, 16.671], [2.122, 5.736, 17.771], [7.102, 3.882, 19.606], [3.995, 6.804, 13.872], [5.712, 9.141, 19.387], [7.041, 9.147, 23.124], [9.952, 0.424, 19.956], [3.26, 2.151, 21.739], [5.788, 9.146, 21.541], [9.622, 3.901, 22.016], [0.493, 0.4, 23.492], [9.914, 8.893, 17.764], [8.509, 9.15, 21.731], [4.611, 3.941, 19.769], [1.483, 5.367, 12.558], [4.372, 7.403, 22.029], [4.77, 5.819, 17.687], [8.189, 7.399, 23.547], [2.934, 3.901, 23.551], [7.37, 5.509, 17.804], [5.746, 3.903, 23.499], [1.831, 3.807, 19.498], [8.187, 3.901, 23.543], [1.784, 9.15, 23.124], [9.803, 3.733, 19.853], [0.492, 7.4, 23.492], [7.063, 7.494, 19.386], [8.095, 7.941, 16.444], [5.942, 5.668, 19.389], [1.84, 10.49, 13.28], [0.73, 2.108, 19.448], [0.535, 5.645, 21.535], [1.846, 7.63, 19.396], [1.786, 5.648, 23.123], [7.041, 5.651, 23.124], [2.119, 6.79, 14.673], [4.557, 7.342, 19.821], [5.022, 0.424, 20.049], [9.622, 0.402, 22.018], [3.257, 9.153, 21.738], [2.933, 0.401, 23.554], [3.258, 5.652, 21.737], [0.532, 2.149, 21.536], [8.188, 0.399, 23.546], [4.373, 0.402, 22.03], [1.905, 2.398, 17.111], [1.651, 8.939, 14.698], [0.535, 9.258, 19.426], [8.644, 7.157, 18.198], [4.374, 3.903, 22.027], [4.225, 9.301, 18.081], [3.038, 0.315, 17.2], [7.283, 2.087, 17.9], [0.534, 9.146, 21.536], [8.505, 2.15, 21.73], [1.786, 2.15, 23.123], [2.932, 7.401, 23.552], [0.856, 5.632, 19.356], [4.322, 1.822, 18.017], [10.032, 2.192, 17.744], [9.865, 7.397, 19.884], [4.841, 3.501, 15.896], [0.831, 7.987, 12.911], [6.251, 5.214, 15.91], [4.094, 0.034, 12.926], [10.47, 9.434, 11.624], [10.152, 0.978, 12.515], [1.278, 6.657, 13.398], [3.367, 3.907, 17.78], [9.88, 4.356, 13.73], [1.11, 5.359, 11.039], [3.658, 8.821, 14.132], [1.038, 1.275, 13.13], [1.138, 0.306, 16.161], [7.319, 9.479, 11.277], [1.507, 2.715, 13.2]]}, "structure_after_r2SCAN": {"cell_angstrom": [10.5, 10.5, 29.0], "elements": "O O Si O O O O O O O Si O O O Si Si O O Si Si O O Si Si O O Si O Si Si O Si Si Si Si Si O Si Si O Si O Si O O O O O Si O O O O O O Si O O O O O O O Si O O Si O O O O O O Hf Hf Hf O O O Hf O O O O O Hf O O O Hf Hf Hf O O O Hf O O O O O Hf O O O O O O O Hf O O O O Hf O Hf O O Hf Hf O O O Hf O O O O O Hf O Hf Hf Hf Hf O Hf O O O Hf O Hf O O O O O Y Y Y O Be Y O Be O Be O Be O", "tags": "101000101101001011110110100000111000111111111010111100001000001000010111221122212111221111121222212112122121221211111212211122222221111211122221111111111111111111", "positions_angstrom": [[8.488, 8.801, 10.369], [10.096, 2.97, 6.37], [8.546, 1.355, 12.136], [10.276, 7.886, 8.494], [8.275, 9.634, 7.85], [0.673, 5.413, 7.612], [6.251, 6.553, 10.612], [6.567, 9.819, 5.705], [1.11, 6.358, 10.045], [0.213, 3.96, 11.103], [7.968, 6.648, 6.719], [8.582, -0.199, 16.025], [10.433, 0.871, 7.915], [6.603, 4.826, 8.711], [9.144, 8.771, 16.044], [10.237, 1.318, 6.36], [6.354, 0.885, 15.426], [8.276, 3.651, 15.697], [9.138, 3.059, 14.496], [4.82, 3.528, 12.355], [8.426, 7.992, 5.863], [3.57, 3.206, 11.341], [5.06, 1.79, 14.984], [3.906, 7.888, 8.269], [5.849, 8.859, 11.702], [9.047, 0.356, 5.736], [1.273, 0.52, 8.746], [5.052, 3.951, 6.89], [8.095, 9.594, 6.237], [8.754, 8.41, 8.802], [6.018, 3.948, 11.312], [5.089, 7.616, 10.969], [3.4, 2.004, 10.183], [2.573, 0.771, 6.206], [4.541, 2.48, 7.341], [5.128, 10.182, 6.37], [7.495, 0.215, 11.933], [0.563, 1.443, 16.244], [7.239, 0.394, 16.707], [6.802, 9.775, 17.781], [6.717, 5.05, 10.32], [3.848, 0.708, 15.103], [0.763, 3.771, 12.696], [4.726, 4.695, 13.478], [4.823, 6.675, 15.482], [2.347, 10.496, 7.642], [5.087, 2.126, 13.317], [4.578, 6.407, 8.12], [9.271, 3.682, 10.319], [8.308, 4.92, 10.675], [4.028, 6.86, 11.865], [8.664, 2.294, 10.815], [7.896, 7.128, 8.288], [5.435, 1.147, 7.052], [3.135, 2.264, 6.544], [9.962, 4.317, 7.333], [8.197, 2.332, 13.398], [4.354, 2.448, 8.947], [2.32, 7.533, 8.031], [6.473, 6.124, 6.362], [8.878, 5.3, 6.609], [1.109, 0.936, 5.525], [4.282, 8.333, 9.758], [0.96, 6.769, 8.506], [9.624, 3.639, 8.779], [4.681, 8.892, 7.256], [5.628, 5.337, 7.513], [1.898, 1.862, 9.515], [3.78, 10.468, 5.446], [10.064, 8.552, 14.785], [3.847, 0.652, 10.881], [0.997, 9.931, 9.858], [5.878, 5.254, 21.305], [7.133, 1.752, 22.886], [8.608, 3.429, 17.976], [5.797, 1.818, 19.165], [8.601, 5.257, 21.492], [5.879, 1.753, 21.304], [5.841, 0.004, 23.261], [3.412, 7.03, 17.56], [5.839, 7.009, 23.261], [1.867, -0.036, 18.682], [10.29, 2.023, 14.975], [9.935, 5.132, 17.797], [0.586, 3.505, 23.253], [9.717, 7.005, 21.779], [2.403, 8.455, 16.437], [2.225, 5.363, 17.494], [7.158, 3.503, 19.379], [3.798, 6.568, 13.813], [5.755, 8.752, 19.149], [7.135, 8.751, 22.886], [10.024, 0.033, 19.72], [3.353, 1.756, 21.5], [5.881, 8.75, 21.303], [9.716, 3.505, 21.778], [0.587, 0.004, 23.254], [9.924, 8.514, 17.51], [8.603, 8.754, 21.492], [4.676, 3.51, 19.583], [1.654, 5.138, 12.504], [4.465, 7.008, 21.791], [4.85, 5.317, 17.566], [8.282, 7.003, 23.309], [3.028, 3.505, 23.313], [7.417, 5.161, 17.588], [5.84, 3.507, 23.261], [1.863, 3.457, 19.256], [8.28, 3.505, 23.305], [1.878, 8.754, 22.886], [9.83, 3.292, 19.629], [0.586, 7.005, 23.254], [7.143, 7.133, 19.168], [8.071, 7.55, 16.209], [6.032, 5.278, 19.19], [1.725, 10.229, 13.081], [0.756, 1.755, 19.211], [0.629, 5.249, 21.297], [1.932, 7.288, 19.044], [1.879, 5.253, 22.885], [7.134, 5.255, 22.886], [1.975, 6.525, 14.62], [4.628, 6.959, 19.558], [5.066, 0.027, 19.812], [9.716, 0.006, 21.78], [3.351, 8.757, 21.5], [3.027, 0.006, 23.316], [3.351, 5.256, 21.499], [0.626, 1.753, 21.298], [8.282, 0.004, 23.308], [4.467, 0.006, 21.792], [1.94, 2.039, 16.875], [1.569, 8.714, 14.532], [0.606, 8.869, 19.16], [8.7, 6.776, 17.976], [4.467, 3.507, 21.789], [4.299, 8.924, 17.814], [3.091, -0.055, 16.989], [7.341, 1.721, 17.675], [0.628, 8.75, 21.298], [8.599, 1.754, 21.492], [1.88, 1.754, 22.885], [3.025, 7.005, 23.314], [0.975, 5.333, 19.078], [4.39, 1.42, 17.793], [10.057, 1.819, 17.5], [9.954, 7.024, 19.641], [4.983, 3.18, 15.795], [0.838, 7.665, 12.745], [6.161, 5.029, 15.718], [4.083, -0.162, 12.775], [10.566, 9.172, 11.503], [10.009, 0.696, 12.363], [1.174, 6.366, 13.347], [3.429, 3.502, 17.61], [10.032, 4.179, 13.675], [1.2, 5.284, 10.992], [3.576, 8.563, 13.901], [0.922, 1.02, 12.951], [1.141, -0.021, 15.897], [7.232, 9.419, 11.257], [1.488, 2.425, 12.971]]}, "run_times": ["melt and quench of 2 cells with the learned potential PET-MAD, 64 runs (162 atoms): 2,547 to 5,842 s each on 4 vCPUs (AMD EPYC, Intel Xeon).", "r²SCAN relaxation, 128 runs (162 atoms): 96 to 943 s each on 16 vCPUs (AMD EPYC, Intel Xeon).", "HSE06 single point, 4 runs (162 atoms): 410 to 901 s each on 16 vCPUs (AMD EPYC, Intel Xeon)."]}